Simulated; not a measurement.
{"film": "amorphous In–Ga–Zn oxide (In:Ga:Zn = 1:2:1)", "defect": "one added H", "series": "Added H atoms in amorphous In–Ga–Zn oxide (In:Ga:Zn = 1:2:1), from site to site", "method": "Plane-wave PAW DFT in our DFT code, at the one k-point (¼, ¼, ¼) and at the film's own fixed lattice. r²SCAN found the structures, with the middle of a smooth cutoff at 330 eV in the searches and then at 540 eV. HSE06, DD-PBE0 and HISS are single points at those structures, at 510 eV. DD-PBE0 has 1/ε∞ = 0.287 of exact exchange, by the film's calculated ε∞, and HISS is a double range-separated hybrid. An even number of electrons was relaxed without spin, and then tested for a lower magnetic state in r²SCAN, but in the hybrids only at saddles with a narrow gap. \"HSE06, relaxed\" is no single point, but has each structure converged again in HSE06. At each charge DFT relaxed starting structures about the site, and for a full shell that stayed there a learned potential proposed more. The lowest form at the site was taken, which needn't be the lowest in the cell. Where hops were searched, it then settled, step by step, into any lower minimum that it reaches with its electrons kept, either over less than 0.2 eV or, if that minimum is no hop away, by a way no higher than its lowest hop. Values are for the settled form unless they say otherwise. H was searched throughout one sphere, of radius 3.5 Å about an O, so its forms lie at different places. At +1 it's a hydroxyl. At −1 it was searched as H⁻ on metal, and separately as a hydroxyl beside two electrons that metals trap within 4.2 Å of the H, and a level takes the lower of those in each method unless it says otherwise. That second search mostly began by drawing two metals together as the O between them made way. It had no learned potential, hops or settling, so how fast its form arises is unknown, and charge 0 wasn't started from it. A hop moves an O or H by over 1.5 Å to another site, or changes what an H is bonded to. It keeps any trapped electrons at every minimum and saddle on its way, and in r²SCAN has a barrier back of at least 0.15 eV. Its barrier is r²SCAN's highest saddle over the start, with no zero-point energy or correction for images. Where it has several, those within 0.1 eV of that one were tested too, and some lower ones, as where its prefactor is large. Its rate adds the waiting time over any of them that lengthens the wait by a quarter or more in some method. An untested one may still be the slowest. A rate is along that one way, and counts no time in any minimum but the start. A hop's end may fall further. A single hop may be undone, so these aren't the activation energies of diffusion. Climbing-image nudged elastic bands (NEBs) ran towards the likeliest neighbouring minima. A saddle was sought at each hump, and any that converged was relaxed down both sides, until saddles, or NEBs with no hump, joined the two ends, or a few rounds had run. The lowest hops found are given, with each sort of end in turn. Rates are from harmonic transition-state theory with quantum modes and no thermal expansion, times Skodje and Truhlar's tunnelling factor for a parabolic barrier. A prefactor is one saddle's rate divided by exp(−barrier/kT), so it includes the zero-point energy, which the barrier leaves out. Every method's rate has r²SCAN's prefactor, in which any other mode within 15 cm⁻¹ of zero counts as 15. The modes are the whole cell's, at the lower cutoff. Structures and charges are r²SCAN's. In, Ga and Zn count as bonded to O within 2.65, 2.35 and 2.5 Å, and to H within 2.45, 2.2 and 2.25. A bond to O is broken or made if it passes that by 0.15 Å on both sides. Coordinates are in Å from the O, the vacant site, the H or the middle of two H.", "film's_making": "The film is modelled by 8 cubic, periodic and stoichiometric cells of 171 atoms, with no surface and no hydrogen of their own. A learned potential cooled each from a melt, at 10 K/ps from 1,900 to 700 K, at no pressure. r²SCAN relaxed the cells to zero pressure, though a cube keeps a shear stress of about 1 GPa, and aged them: it put a vacancy (neutral, and +2) or a proton at each O, or a hydride beside each metal atom, relaxed, undid that and relaxed again, and kept any form that was over 0.04 eV lower with no O–O or metal–metal bond. A wider search can still find lower ones. A sputtered or ALD film isn't made so, and its structure may differ.", "known_errors": "At 34 sites r²SCAN's search was repeated with twice the effort and another seed. Of their 50 lowest barriers, 37 stayed within 0.05 eV. The rest moved by a median of 24%, and three several-fold, mostly as the defect began in another form. At the full cutoff and with opposite finite differences, 12 hops' r²SCAN prefactors moved by 0.08 of a decade (root mean square; 20%), but the harmonic approximation itself wasn't tested. Converged again in cells eight times as large, in r²SCAN at the lower cutoff, 61 barriers moved by 0.10 eV (root mean square; 12% of their mean), and most where the defect rearranges the film widely. Nine more had saddles whose filled level lay over r²SCAN's conduction edge or within 0.3 eV of it, and at least four of those ionised. Even with their electrons kept at the defect, the nine fell by 25% on average (17% in HSE06 at those structures), and two by over 75%. At the same structures, 31 r²SCAN barriers differed in VASP by 0.05 eV (root mean square; 6%). Against the RPA at the same structures, 36 barriers of defects with H were on average 12% lower in r²SCAN, and 7 to 8% in HSE06 and DD-PBE0, while HISS's scattered by 12%. For 24 of bare vacancies, the root mean square difference was 5% in HSE06 and DD-PBE0, 10% in r²SCAN and 14% in HISS. ", "lab_check": "We found no measurement of single hops in a film, or of H⁻'s, so only H⁺'s long-range diffusion was tested. For H⁺ in crystalline In₂O₃, HSE06's diffusivity at 450 °C was 6 times the measured one, within our bar of 30 times, but its activation energy was 44% (0.21 eV) too high, which misses our bar of 25%. In amorphous InGaZnO₄, HSE06's diffusivity (a geometric mean of eight cells) was off from four measured ones by a factor of 12 (from the logarithms' root mean square), within the bar of 30, being about 12 times too low at 100 °C and 19 times too high at 400. Its activation energy was 54% (0.44 eV) over the slope through those four, which misses the bar of 25%, and the other methods' were 46 to 68% over. The search was widened after the first comparison, in which HSE06 had a factor of 14 and 61%. The four are from one study, by way of a later paper's figure, of films rich in H whose ratio we took to be 1:1:1, and don't lie on one line: deuterium's slope up to 200 °C is 0.89 eV, and H's from 300 °C is 1.29. In crystalline ZnO, where we set no bar as measured slopes disagree, HSE06's diffusivity at 300 °C was about 85 times two measured ones, which traps may lower. Models of films' anneals and transistors' drift that were built on like calculations have missed their tests against measurements.", "cell": {"atoms": "In18 Ga36 Zn18 O99", "side_Å": 13.02, "film's_density_g/cm³": 5.66}, "site": "cell 6, site 110, an O that was chosen at random, apart from its cell's others", "charges": [{"charge": "+1", "start": {"hydrogen_is": "a hydroxyl", "hydrogen": [{"nearest_O_Å": 0.97, "next_O_Å": 2.05, "between_those_O_Å": 2.91, "nearest_O's_metals": "Ga at 1.87 Å (4 O), Zn at 2.02 Å (4 O)", "Bader_charge_e": 0.59}]}, "search": "21 relaxations at neighbouring places, 43 NEBs and 46 saddles", "hops": [{"hop": "the proton moves to another O", "saddles_on_the_way": 1, "H_moves_Å": [2.06], "film's_change": {"furthest_move": "O by 0.98 Å", "move_over_0.5_Å": "2 O and 1 Zn", "bonds_made": "1 Ga–O and 1 Zn–O"}, "saddle": {"its_unstable_mode_moves_most": "H", "hydrogen": [{"nearest_O_Å": 0.983, "next_O_Å": 1.82, "between_those_O_Å": 2.6, "nearest_O's_metals": "Ga at 1.97 Å (5 O), In at 2.12 Å (5 O), Zn at 2.15 Å (5 O)", "Bader_charge_e": 0.62}], "atoms_within_3.5_Å_of_the_moving_H_xyz": "H 0.00 0.00 0.00; O -0.81 0.18 0.53; O 1.05 1.01 -1.09; O 1.69 -1.03 1.01; Zn -1.19 1.65 -0.99; O -0.81 -2.21 -0.66; In 0.07 1.56 1.90; Ga -2.19 -1.19 0.22; Ga 1.07 -2.25 -0.25; Zn 2.60 0.36 -0.11; O -0.72 3.00 0.41; O 2.15 1.82 1.62; O -3.16 0.69 -0.41; O 2.14 -1.80 -1.69", "imaginary_wavenumber_cm⁻¹": 98}, "end": {"hydrogen_is": "a hydroxyl", "hydrogen": [{"nearest_O_Å": 0.998, "next_O_Å": 1.65, "between_those_O_Å": 2.64, "nearest_O's_metals": "Ga at 2.00 Å (5 O), In at 2.11 Å (5 O), Zn at 2.18 Å (4 O)", "Bader_charge_e": 0.61}]}, "end_over_the_start_eV": {"r²SCAN": 0.78, "HSE06": 0.75, "DD-PBE0": 0.75, "HISS": 0.8, "HSE06, relaxed": 0.74}, "barrier_eV": {"r²SCAN": 0.98, "HSE06": 0.98, "DD-PBE0": 0.99, "HISS": 1.04, "HSE06, relaxed": 0.99}, "barrier's_range_across_methods": {"eV": 0.06, "percent_of_their_mean": 6}, "zero-point_change_eV": -0.02, "rates": {"100 °C": {"prefactor_THz": 7.7, "log10_of_the_rate_per_second": {"r²SCAN": -0.4, "HSE06": -0.4, "DD-PBE0": -0.4, "HISS": -1.1, "HSE06, relaxed": -0.4}, "range_in_decades": 0.8, "H's_rate_over_D's": 1.1}, "250 °C": {"prefactor_THz": 7.2, "log10_of_the_rate_per_second": {"r²SCAN": 3.4, "HSE06": 3.4, "DD-PBE0": 3.4, "HISS": 2.9, "HSE06, relaxed": 3.4}, "range_in_decades": 0.5, "H's_rate_over_D's": 1.1}, "400 °C": {"prefactor_THz": 6.9, "log10_of_the_rate_per_second": {"r²SCAN": 5.5, "HSE06": 5.5, "DD-PBE0": 5.5, "HISS": 5.1, "HSE06, relaxed": 5.5}, "range_in_decades": 0.4, "H's_rate_over_D's": 1.1}}}, {"hop": "the proton moves to another O", "saddles_on_the_way": 1, "H_moves_Å": [2.38], "film's_change": {"furthest_move": "In by 0.87 Å", "move_over_0.5_Å": "1 In and 1 Zn", "bonds_broken": "3 In–O and 1 Zn–O", "bonds_made": "2 In–O and 1 Zn–O"}, "saddle": {"its_unstable_mode_moves_most": "H", "hydrogen": [{"nearest_O_Å": 1.195, "next_O_Å": 1.32, "between_those_O_Å": 2.51, "nearest_O's_metals": "Ga at 1.94 Å (4 O), Zn at 1.98 Å (4 O), Zn at 2.03 Å (4 O)", "Bader_charge_e": 0.61}], "atoms_within_3.5_Å_of_the_moving_H_xyz": "H 0.00 0.00 0.00; O -1.03 0.25 -0.55; O 1.13 -0.15 0.67; Ga 1.89 0.78 -0.73; Zn -1.69 0.59 1.28; O 0.80 2.25 -0.74; O 1.60 -0.67 -1.93; Zn -1.48 -1.31 -1.77; Ga -1.48 1.75 -1.69; O -1.23 -0.84 2.59; O -0.23 -2.70 -1.30; O -0.57 1.82 2.36; Ga 1.57 -2.37 -1.18; Zn 2.61 -0.94 1.71", "imaginary_wavenumber_cm⁻¹": 1074}, "end": {"hydrogen_is": "a hydroxyl", "hydrogen": [{"nearest_O_Å": 0.974, "next_O_Å": 2.06, "between_those_O_Å": 2.99, "nearest_O's_metals": "Ga at 1.91 Å (4 O), Zn at 2.03 Å (4 O), Zn at 2.15 Å (4 O)", "Bader_charge_e": 0.6}]}, "end_over_the_start_eV": {"r²SCAN": 0.39, "HSE06": 0.32, "DD-PBE0": 0.3, "HISS": 0.26, "HSE06, relaxed": 0.31}, "barrier_eV": {"r²SCAN": 1.03, "HSE06": 1.11, "DD-PBE0": 1.15, "HISS": 1.31, "HSE06, relaxed": 1.1}, "barrier's_range_across_methods": {"eV": 0.28, "percent_of_their_mean": 24}, "zero-point_change_eV": -0.16, "rates": {"100 °C": {"prefactor_THz": 11000.0, "log10_of_the_rate_per_second": {"r²SCAN": 2.2, "HSE06": 1.1, "DD-PBE0": 0.5, "HISS": -1.6, "HSE06, relaxed": 1.2}, "range_in_decades": 3.8, "H's_rate_over_D's": 5.7}, "250 °C": {"prefactor_THz": 2400.0, "log10_of_the_rate_per_second": {"r²SCAN": 5.5, "HSE06": 4.7, "DD-PBE0": 4.3, "HISS": 2.8, "HSE06, relaxed": 4.8}, "range_in_decades": 2.7, "H's_rate_over_D's": 3.3}, "400 °C": {"prefactor_THz": 1100.0, "log10_of_the_rate_per_second": {"r²SCAN": 7.3, "HSE06": 6.7, "DD-PBE0": 6.4, "HISS": 5.3, "HSE06, relaxed": 6.8}, "range_in_decades": 2.1, "H's_rate_over_D's": 2.5}}, "notes": ["Its prefactor is unusually large, as the modes are much softer at the saddle. The harmonic rate may be too high."]}, {"hop": "the proton moves to another O", "saddles_on_the_way": 2, "at_the_highest": "H turns on its O", "H_moves_Å": [2.78], "film's_change": {"furthest_move": "In by 0.96 Å", "move_over_0.5_Å": "2 In", "bonds_broken": "3 In–O", "bonds_made": "2 In–O and 1 Zn–O"}, "saddle": {"its_unstable_mode_moves_most": "H", "hydrogen": [{"nearest_O_Å": 0.982, "next_O_Å": 1.96, "between_those_O_Å": 2.86, "nearest_O's_metals": "Ga at 1.86 Å (4 O), Zn at 2.00 Å (4 O)", "Bader_charge_e": 0.59}], "atoms_within_3.5_Å_of_the_moving_H_xyz": "H 0.00 0.00 0.00; O -0.80 -0.49 0.30; O 1.30 0.43 -1.41; Ga -1.70 -0.08 -1.28; Zn 0.28 -1.87 1.26; O -0.16 2.40 1.06; O -1.66 1.71 -1.17; O 1.97 -1.78 0.43; In 1.56 2.24 -0.23; O -1.10 -1.35 -2.45; Ga 2.90 -0.56 -0.65; O -0.28 0.02 3.18; O 3.03 0.87 0.58; Ga 0.14 1.77 2.73; O -0.43 -3.43 -0.06", "imaginary_wavenumber_cm⁻¹": 216}, "end": {"hydrogen_is": "a hydroxyl", "hydrogen": [{"nearest_O_Å": 1.006, "next_O_Å": 1.68, "between_those_O_Å": 2.66, "nearest_O's_metals": "Ga at 1.89 Å (4 O), Ga at 1.91 Å (4 O)", "Bader_charge_e": 0.63}]}, "end_over_the_start_eV": {"r²SCAN": 0.57, "HSE06": 0.57, "DD-PBE0": 0.58, "HISS": 0.65, "HSE06, relaxed": 0.56}, "barrier_eV": {"r²SCAN": 1.06, "HSE06": 1.08, "DD-PBE0": 1.11, "HISS": 1.24, "HSE06, relaxed": 1.08}, "barrier's_range_across_methods": {"eV": 0.18, "percent_of_their_mean": 16}, "zero-point_change_eV": -0.02, "rates": {"100 °C": {"prefactor_THz": 22.0, "log10_of_the_rate_per_second": {"r²SCAN": -0.9, "HSE06": -1.3, "DD-PBE0": -1.7, "HISS": -3.4, "HSE06, relaxed": -1.2}, "range_in_decades": 2.4, "H's_rate_over_D's": 1.2}, "250 °C": {"prefactor_THz": 21.0, "log10_of_the_rate_per_second": {"r²SCAN": 3.1, "HSE06": 2.9, "DD-PBE0": 2.6, "HISS": 1.4, "HSE06, relaxed": 2.9}, "range_in_decades": 1.7, "H's_rate_over_D's": 1.2}, "400 °C": {"prefactor_THz": 20.0, "log10_of_the_rate_per_second": {"r²SCAN": 5.4, "HSE06": 5.2, "DD-PBE0": 5.0, "HISS": 4.0, "HSE06, relaxed": 5.2}, "range_in_decades": 1.3, "H's_rate_over_D's": 1.2}}}]}, {"charge": "−1", "start": {"hydrogen_is": "H on metal", "hydrogen": [{"nearest_O_Å": 2.173, "its_metals": "In at 1.70 Å (5 O)", "Bader_charge_e": -0.31}]}, "search": "22 relaxations at neighbouring places, 13 NEBs and 14 saddles", "ionising": "It can give electrons to the conduction band, as it becomes a hydroxyl. In r²SCAN the lowest such way found has its top 0.54 eV over the start. That is only an upper bound, and has no rate, since the band lies well over its true edge at this k-point. That way is lower than any hop that was found at this charge, so in r²SCAN it would probably ionise first.", "hops": [{"hop": "H moves among the metals", "saddles_on_the_way": 1, "H_moves_Å": [3.77], "film's_change": {"furthest_move": "O by 1.35 Å", "move_over_0.5_Å": "3 O", "bonds_broken": "2 Ga–O", "bonds_made": "2 Zn–O"}, "saddle": {"its_unstable_mode_moves_most": "H", "hydrogen": [{"nearest_O_Å": 2.219, "its_metals": "In at 1.83 Å (4 O), Ga at 1.95 Å (4 O)", "Bader_charge_e": -0.42}], "atoms_within_3.5_Å_of_the_moving_H_xyz": "H 0.00 0.00 0.00; In 0.02 1.82 -0.24; Ga 0.98 -1.34 -1.02; O 2.17 -0.44 0.19; O -2.06 1.19 -0.58; Ga -2.27 -0.62 -0.72; O -0.94 -1.59 -1.62; O 1.27 1.66 -1.94; O -2.50 -1.19 1.02; O 0.41 -1.79 2.34; Ga 2.13 -1.18 1.87; O -0.98 0.95 2.85; Zn 2.88 1.07 -0.86; O 1.99 2.46 0.61; O 1.20 -3.07 -0.34; O 1.97 -1.18 -2.60", "imaginary_wavenumber_cm⁻¹": 98}, "end": {"hydrogen_is": "H on metal", "hydrogen": [{"nearest_O_Å": 2.387, "its_metals": "Ga at 1.54 Å (3 O), Ga at 2.15 Å (4 O)", "Bader_charge_e": -0.42}]}, "end_over_the_start_eV": {"r²SCAN": 0.3, "HSE06": 0.52, "DD-PBE0": 0.58, "HISS": 0.76, "HSE06, relaxed": 0.49}, "barrier_eV": {"r²SCAN": 0.68, "HSE06": 0.82, "DD-PBE0": 0.89, "HISS": 1.09, "HSE06, relaxed": 0.82}, "barrier's_range_across_methods": {"eV": 0.42, "percent_of_their_mean": 48}, "zero-point_change_eV": -0.08, "rates": {"100 °C": {"prefactor_THz": 66.0, "log10_of_the_rate_per_second": {"r²SCAN": 4.7, "HSE06": 2.7, "DD-PBE0": 1.9, "HISS": -0.9, "HSE06, relaxed": 2.7}, "range_in_decades": 5.6, "H's_rate_over_D's": 1.2}, "250 °C": {"prefactor_THz": 42.0, "log10_of_the_rate_per_second": {"r²SCAN": 7.1, "HSE06": 5.7, "DD-PBE0": 5.1, "HISS": 3.1, "HSE06, relaxed": 5.7}, "range_in_decades": 4.0, "H's_rate_over_D's": 1.1}, "400 °C": {"prefactor_THz": 34.0, "log10_of_the_rate_per_second": {"r²SCAN": 8.5, "HSE06": 7.4, "DD-PBE0": 6.9, "HISS": 5.4, "HSE06, relaxed": 7.4}, "range_in_decades": 3.1, "H's_rate_over_D's": 1.1}}}, {"hop": "H moves among the metals", "saddles_on_the_way": 1, "H_moves_Å": [3.73], "film's_change": {"furthest_move": "O by 0.39 Å", "bonds_made": "1 Zn–O"}, "saddle": {"its_unstable_mode_moves_most": "H", "hydrogen": [{"nearest_O_Å": 2.222, "its_metals": "In at 1.80 Å (5 O), Ga at 1.81 Å (4 O)", "Bader_charge_e": -0.38}], "atoms_within_3.5_Å_of_the_moving_H_xyz": "H 0.00 0.00 0.00; In -0.41 -1.63 -0.65; Ga 1.73 0.50 -0.20; O -1.15 0.33 1.87; O -1.80 0.09 -1.41; O 1.85 -1.38 0.06; O 1.29 1.80 1.06; Zn -2.56 0.59 0.45; O 1.45 1.15 -1.92; In -0.68 1.57 -2.33; O 0.59 -1.98 -2.46; In -0.50 2.27 2.28", "imaginary_wavenumber_cm⁻¹": 88}, "end": {"hydrogen_is": "H on metal", "hydrogen": [{"nearest_O_Å": 2.282, "its_metals": "Ga at 1.81 Å (4 O), In at 1.88 Å (6 O)", "Bader_charge_e": -0.47}]}, "end_over_the_start_eV": {"r²SCAN": 0.57, "HSE06": 0.68, "DD-PBE0": 0.72, "HISS": 0.9}, "barrier_eV": {"r²SCAN": 0.73, "HSE06": 0.76, "DD-PBE0": 0.78, "HISS": 0.88, "HSE06, relaxed": 0.76}, "barrier's_range_across_methods": {"eV": 0.15, "percent_of_their_mean": 19}, "zero-point_change_eV": -0.01, "rates": {"100 °C": {"prefactor_THz": 3.0, "log10_of_the_rate_per_second": {"r²SCAN": 2.6, "HSE06": 2.2, "DD-PBE0": 1.9, "HISS": 0.6, "HSE06, relaxed": 2.2}, "range_in_decades": 2.0, "H's_rate_over_D's": 1.0}, "250 °C": {"prefactor_THz": 2.9, "log10_of_the_rate_per_second": {"r²SCAN": 5.4, "HSE06": 5.1, "DD-PBE0": 4.9, "HISS": 4.0, "HSE06, relaxed": 5.1}, "range_in_decades": 1.4, "H's_rate_over_D's": 1.0}, "400 °C": {"prefactor_THz": 2.8, "log10_of_the_rate_per_second": {"r²SCAN": 7.0, "HSE06": 6.8, "DD-PBE0": 6.6, "HISS": 5.9, "HSE06, relaxed": 6.8}, "range_in_decades": 1.1, "H's_rate_over_D's": 1.0}}, "notes": ["At the end, relaxing in HSE06 led to another structure, with a move of 0.8 Å, so that has no value.", "In HISS there is little or no barrier back, so the end wouldn't last."]}]}], "note_on_the_runs": "A run of rough relaxations has up to four, with the time of all and the steps of the longest.", "run_times": ["rough r²SCAN relaxations of a search, in our DFT code, 12 runs (172 atoms): 68 to 487 s each on 8 vCPUs (AMD EPYC).", "rough r²SCAN bands, with their saddles and descents, in our DFT code, 56 runs (172 atoms): 165 to 3,839 s each on 8 vCPUs (AMD EPYC, Intel Xeon).", "r²SCAN saddle search and single point, in our DFT code, 6 runs (172 atoms): 277 to 565 s each on 8 vCPUs (AMD EPYC, Intel Xeon).", "single points in HSE06, DD-PBE0, HISS, with the search for lower states, in our DFT code, 2 runs (172 atoms): 43 to 48 s each on one H100.", "HSE06 saddle search and single point, in our DFT code (172 atoms): 41 s on one H100.", "r²SCAN relaxation and single point, in our DFT code, 5 runs (172 atoms): 189 to 286 s each on 8 vCPUs (AMD EPYC).", "HSE06 relaxation and single point, in our DFT code (172 atoms): 29 s on one H100.", "the whole cell's rough r²SCAN force constants, by finite differences, in our DFT code, 6 runs (172 atoms): 171 to 225 s each on one H200.", "the whole cell's rough r²SCAN force constants, by finite differences, in our DFT code (172 atoms): 206 s on one H100.", "single points in HSE06, DD-PBE0, HISS, with the search for lower states, in our DFT code, 8 runs (172 atoms): 37 to 57 s each on one H200.", "HSE06 saddle search and single point, in our DFT code, 4 runs (172 atoms): 30 to 44 s each on one H200.", "HSE06 relaxation and single point, in our DFT code, 4 runs (172 atoms): 21 to 41 s each on one H200."]}